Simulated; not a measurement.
{"formula": "BeCl2", "space_group": "Ibam", "property": "relaxed structure and ground state", "method": {"name": "PBE", "program": "VASP 6.6.1", "in_general": "The crystal is relaxed with density functional theory in VASP, a plane-wave PAW code, using PBE, a GGA functional, with spin. DFT starts from a learned potential's guess (PET-MAD or PET-OMat) where that lies near the starting structure, and from the starting structure too where the guess goes far. A few collinear magnetic orders are tried wherever a moment survives, and the relaxation keeps the starting symmetry unless such an order lowers it. All this is at 0 K, for perfectly ordered crystals, without zero-point energy, spin–orbit coupling, a Hubbard U or long-range dispersion forces. VASP gives the energies, forces and stresses, and our own optimiser moves the atoms and the cell, with the stress corrected for the finite cutoff."}, "caution": "Some of these results are doubtful; see the notes after them.", "values": {"volume_Å3_per_atom": 29.77, "density_g_per_cm3": 1.49, "formation_energy_eV_per_atom": -1.466, "band_gap_eV": 6.24, "least_direct_gap_eV": 6.32, "magnetic_order": "none"}, "structure": {"cell": {"a": 6.094, "b": 11.159, "c": 5.253}, "sites": [["Be", "4a", 0, 0, 0.25], ["Cl", "8j", 0.1806, 0.0987, 0]], "relaxed_in": "PBE", "starting_structure": "a measured one from the Crystallography Open Database", "before_relaxation": {"space_group": "Ibam", "cell": {"a": 5.285, "b": 9.807, "c": 5.227}, "sites": [["Be", "4a", 0, 0, 0.25], ["Cl", "8j", 0.207, 0.1117, 0]]}}, "measured": ["Measured at an unlisted temperature: a = 5.285 Å, b = 9.807 Å and c = 5.227 Å (Zhurnal Neorganicheskoi Khimii 45, 1619, 2000; COD 1526848). The relaxed volume is 31.9% larger. In the measured cell, the relaxed fractional coordinates put every atom within 0.19 Å of its measured place."], "notes_on_the_results": {"notes": ["Relaxed BeCl₂: space group Ibam, 6 atoms in the primitive cell, 29.77 Å³ per atom, 1.49 g/cm³", "Neighbours: Be has 4 Cl at 2.04 Å [BeCl₄ tetrahedron, angles 100 to 115°]. Cl has 2 Be at 2.04 Å (80° apart). The shortest Be–Be distance is 2.63 Å.", "The strongest bonds, judged by their lengths, form chains, and the shortest contact between those is Cl–Cl at 4.36 Å.", "Formation energy: −1.466 eV per atom, from hcp Be (space group P6_3/mmc) and Cl₂ molecules.", "Magnetism: no moments survive from a start with parallel spins.", "Band gap (PBE): 6.24 eV, indirect, from the zone-boundary point k = (0.5, 0.5, 0) to Γ. The least direct gap is 6.32 eV, at Γ. Here k is in the reciprocal axes of the conventional cell."], "on_the_method": {"caveats": ["Its layers, chains or molecules are all but unbound in this functional, so its volume probably depends on where the relaxation stopped."]}}, "run_times": {"this_calculation": ["VASP, PBE single point (6 atoms, 32 k-points, spin-polarised, light settings): 11 s on 16 vCPUs (AMD EPYC).", "The learned potential PET-OMat, finite-difference Hessian to precondition DFT's relaxation, 3 runs (6 atoms): 9 to 12 s each on 4 vCPUs (Intel Xeon), summing to 30 s.", "VASP, PBE relaxation, 3 runs (6 atoms): from 26 s (32 k-points, 3 steps) to 75 s (32 k-points, 8 steps) on 16 vCPUs, summing to 2.5 min.", "VASP, PBE single point with band energies (6 atoms, 48 k-points, bands at 88 k-points): 26 s on 16 vCPUs (Intel Xeon).", "Together these used 51 vCPU-minutes."]}}